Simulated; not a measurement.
{"formula": "Rb6MgBr8", "space_group": "Fm-3m", "property": "band gap", "method": {"name": "HSE06, without phonons or spin–orbit coupling, but for the values that name the coupling", "program": "dft"}, "notes": ["The change that spin–orbit coupling makes to the gap is from HSE06 made self-consistent with it."], "structure": {"cell": {"a": 13.46}, "sites": [["Rb", "24d", 0, 0.25, 0.25], ["Mg", "4a", 0, 0, 0], ["Br", "8c", 0.25, 0.25, 0.25], ["Br", "24e", 0.2033, 0, 0]], "relaxed_in": "r²SCAN+rVV10", "starting_structure": "a calculated one, made by putting other elements into a structure from the Materials Project or the Crystallography Open Database and relaxing it with the learned potential PET-OMat"}, "values": {"band_gap_eV": 5.17, "gap_type": "indirect", "valence_top_at": "X", "conduction_bottom_at": "Γ", "least_direct_gap_eV": 5.24, "least_direct_gap_at": "Γ", "band_gap_with_spin_orbit_eV": 5.04, "gap_type_with_spin_orbit": "indirect, but nearly direct", "least_direct_gap_with_spin_orbit_eV": 5.06}, "ground_state": {"method": "r²SCAN+rVV10", "program": "dft", "energy_above_hull_meV_per_atom": 37, "band_gap_eV": 4.51, "magnetic_order": "none"}, "notes_on_the_results": {"on_the_method": {"known_error": "In our tests on ten ionic halides to which it gave 4 to 6 eV, HSE06 was 1.1 to 2.6 eV narrower than the measured band gap."}}, "run_times": {"this_property": ["HSE06 single point with band energies (15 atoms, 2×2×2 k-mesh, bands at 1 k-point): 12 s on 16 vCPUs (Intel Xeon).", "r²SCAN+SOC single point with band energies (15 atoms, 2×2×2 k-mesh, with a search for the band edges over many further k-points): 10 s on 16 vCPUs (AMD EPYC).", "HSE06+SOC single point (15 atoms, 2×2×2 k-mesh): 52 s on 16 vCPUs (Intel Xeon).", "r²SCAN single point, 2 runs (15 atoms): 11 s (16 k-points) and 16 s (4×4×4 k-mesh) on 4 vCPUs (Intel Xeon).", "r²SCAN single point with band energies, 3 runs (15 atoms, 16 k-points): from 13 s (bands at 6 k-points) to 24 s (bands at 22 k-points) on 4 vCPUs (Intel Xeon), summing to 55 s.", "Together these used 25 vCPU-minutes."]}}